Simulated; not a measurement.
{"material": "Nb(110) on CaO(001) (rock salt structure)", "family": "metal films on oxides and halides", "design": {"metal": "Nb(110)", "substrate": "CaO(001)"}, "interface": "Nb(110) on CaO(001) (rock salt structure)", "metal_structure": "bcc", "model": "A clean film on a clean face, at 0 K. It is strained to a common cell with at least six of its atoms to a layer, and never to a smaller one or a multiple of that, even where the two lattices match, so it usually meets the face at many different sites. The work of adhesion is the work to part them, or twice the metal's surface energy if that is less. The contact angle follows from it by the Young–Dupré equation.", "method": "r²SCAN+rVV10 with PAW at 450 eV, in the DFT code. The learned potential PET-MAD searched for the face's reconstruction and the film's placing, and DFT relaxed the lowest that it found, with the ceramic's lower half held and the film's outer layers rigid. There is no dipole correction. Each material's crystal and surface energy, and an insulator's band edges, were calculated once beforehand, and aren't among this design's timed runs.", "check_against_measurements": {"summary": "The work of adhesion was compared with published wetting, mostly read at second hand (Harding 1970, Ogino 1973, Li 1992, Gladkikh 2015, and others). Nearly all is of liquid drops, whose works were divided by 0.78, the median ratio of the liquids' measured tensions to the calculated surface energies. On 46 pairs, changes were 0.73 J/m² off, against 0.84 for predicting none, but changes of substrate alone were no better than predicting none, and Fe, Co and Ni on silica came out about 1 J/m² too low. So the least change is supported only for a change of metal. A single contact angle, fitted to all pairs, does better, at 0.60. Pairs that reacted in the laboratory were left out, though some are allowed here, such as Ti on MgO. The angle was not scored, and the height and the barrier are unchecked. Three pairs that were found later, on Y₂O₃ and BaTiO₃, were missed by 0.4 to 0.6 J/m², and leave those figures nearly as they are. Only 16 of the listed crystals were compared, so the rest are unchecked, as are films of Sb, Bi and compounds.", "properties": {"work of adhesion": {"bar": "missed, with an error in a change of 0.73 J/m² where at most 0.45 was allowed, and 73% of signs right where 80% were needed", "least_change_taken_as_resolved": "0.8 J/m²"}}, "failed": {"a work of adhesion's change between two substrates": "an error in a change of 0.68 J/m², against a bar of 0.45 and 0.60 for predicting no change"}}, "work_of_adhesion_J_per_m2": 1.16, "work_to_part_J_per_m2": 1.16, "work_to_part_before_sides_relax_J_per_m2": 2.24, "work_to_part_by_PET_MAD_J_per_m2": 0.86, "given_back_as_sides_relax_J_per_m2": {"film": 0.73, "ceramic": 0.35}, "contact_angle_degrees": 122, "metal_surface_energy_J_per_m2": 2.48, "ceramic_surface_energy_mean_of_both_faces_J_per_m2": 0.93, "first_layer_above_highest_ceramic_atom_angstrom": 2.56, "first_layer_to_nearest_ceramic_atom": {"Nb–Ca": {"least_angstrom": 3.05, "mean_angstrom": 3.15, "film_atoms": 6, "film_atoms_near_the_least": 6, "near_means_within_angstrom": 0.35}, "Nb–O": {"least_angstrom": 2.15, "mean_angstrom": 2.99, "film_atoms": 6, "film_atoms_near_the_least": 3, "near_means_within_angstrom": 0.35}}, "in_the_top_angstrom_of_a_cell_of_the_bare_face": "1 Ca and 1 O", "area_angstrom2": 45.7, "film_principal_strains": [0.0256, -0.0331], "angle_as_laid_between_film_shortest_in_plane_bond_and_face_shortest_repeat_degrees": 11.3, "k_mesh": [5, 3, 1], "electron_barrier_with_HSE06_edges_eV": 1.34, "ceramic_HSE06_gap_on_its_mesh_eV": 5.31, "barrier_range_over_the_middle_atoms_eV": 0.87, "barrier_definition": "The bulk's HSE06 conduction edge, lined up on the electrostatic potential at the slab's middle atoms, less the slab's r²SCAN+rVV10 Fermi level. The range is the span of those atoms' line-ups. That span is between single sites of a thin, relaxed slab, and isn't the mean's error. In 173 test designs the innermost atoms alone moved the mean by at most about 0.25 eV.", "bulk_HSE06_and_r2SCAN_edges_seconds_on_16_CPUs": 8, "structure_relaxed_by_PET_MAD": {"cell_angstrom": [[3.38, 3.38, 0.0], [-6.76, 6.76, 0.0], [0.0, 0.0, 28.069]], "elements": ["Ca", "Ca", "Ca", "Ca", "O", "O", "O", "O", "Ca", "Ca", "Ca", "Ca", "O", "O", "O", "O", "Ca", "Ca", "Ca", "Ca", "O", "O", "O", "O", "Ca", "Ca", "Ca", "Ca", "O", "O", "O", "O", "Nb", "Nb", "Nb", "Nb", "Nb", "Nb", "Nb", "Nb", "Nb", "Nb", "Nb", "Nb", "Nb", "Nb", "Nb", "Nb", "Nb", "Nb", "Nb", "Nb", "Nb", "Nb", "Nb", "Nb"], "positions_angstrom": [[-1.69, 5.069, 5.5], [-1.69, 8.449, 5.5], [-5.07, 8.449, 5.5], [1.69, 5.069, 5.5], [-3.38, 6.759, 5.522], [-3.38, 10.139, 5.522], [0.0, 3.379, 5.522], [-0.0, 6.759, 5.522], [-3.38, 3.38, 7.859], [-3.38, 6.76, 7.859], [0.0, 0.0, 7.859], [-0.0, 3.38, 7.859], [-1.69, 5.07, 7.859], [-5.07, 5.07, 7.859], [1.69, 1.69, 7.859], [-1.69, 1.69, 7.859], [-1.713, 5.093, 10.241], [-5.071, 5.07, 10.25], [1.712, 1.667, 10.245], [-1.691, 1.691, 10.228], [-3.381, 6.76, 10.308], [3.348, 3.411, 10.311], [-0.003, 3.382, 10.276], [0.028, 6.731, 10.31], [-3.436, 3.437, 12.693], [-3.381, 6.758, 12.886], [-6.703, 6.703, 12.694], [-0.0, 3.383, 12.577], [-1.617, 5.002, 12.906], [-5.067, 5.07, 12.48], [-5.141, 8.526, 12.899], [-1.691, 1.694, 12.836], [-1.301, 4.689, 15.061], [-0.605, 7.382, 15.753], [-3.379, 6.772, 15.967], [-2.777, 9.543, 15.76], [-5.46, 8.842, 15.06], [1.69, 5.072, 14.973], [-0.007, 3.384, 17.621], [0.612, 6.148, 17.759], [-2.196, 5.581, 17.945], [-1.69, 8.456, 18.016], [-4.57, 7.951, 17.944], [-4.004, 10.76, 17.76], [-1.132, 4.511, 20.239], [-0.568, 7.327, 20.239], [-3.385, 6.764, 20.239], [-2.822, 9.581, 20.239], [-5.638, 9.017, 20.239], [1.685, 5.074, 20.239], [-0.005, 3.384, 22.569], [0.558, 6.201, 22.569], [-2.258, 5.638, 22.569], [-1.695, 8.454, 22.569], [-4.512, 7.891, 22.569], [-3.948, 10.707, 22.569]]}, "structure_relaxed_by_DFT": {"cell_angstrom": [[3.38, 3.38, 0.0], [-6.76, 6.76, 0.0], [0.0, 0.0, 28.069]], "elements": ["Ca", "Ca", "Ca", "Ca", "O", "O", "O", "O", "Ca", "Ca", "Ca", "Ca", "O", "O", "O", "O", "Ca", "Ca", "Ca", "Ca", "O", "O", "O", "O", "Ca", "Ca", "Ca", "Ca", "O", "O", "O", "O", "Nb", "Nb", "Nb", "Nb", "Nb", "Nb", "Nb", "Nb", "Nb", "Nb", "Nb", "Nb", "Nb", "Nb", "Nb", "Nb", "Nb", "Nb", "Nb", "Nb", "Nb", "Nb", "Nb", "Nb"], "positions_angstrom": [[-1.69, 5.069, 5.5], [-1.69, 8.449, 5.5], [-5.07, 8.449, 5.5], [1.69, 5.069, 5.5], [-3.38, 6.759, 5.522], [-3.38, 10.139, 5.522], [0.0, 3.379, 5.522], [0.0, 6.759, 5.522], [-3.38, 3.38, 7.859], [-3.38, 6.76, 7.859], [0.0, 0.0, 7.859], [0.0, 3.38, 7.859], [-1.69, 5.07, 7.859], [-5.07, 5.07, 7.859], [1.69, 1.69, 7.859], [-1.69, 1.69, 7.859], [-1.71, 5.09, 10.257], [-5.07, 5.07, 10.226], [1.71, 1.67, 10.257], [-1.69, 1.69, 10.241], [-3.38, 6.76, 10.271], [3.352, 3.407, 10.285], [-0.0, 3.38, 10.252], [0.027, 6.733, 10.285], [-3.446, 3.446, 12.671], [-3.38, 6.761, 12.795], [-6.695, 6.695, 12.672], [-0.001, 3.381, 12.54], [-1.612, 4.993, 12.839], [-5.07, 5.07, 12.422], [-5.149, 8.529, 12.838], [-1.691, 1.691, 12.791], [-1.271, 4.653, 15.051], [-0.579, 7.345, 15.742], [-3.38, 6.765, 15.85], [-2.802, 9.563, 15.744], [-5.491, 8.871, 15.051], [1.688, 5.072, 14.939], [-0.002, 3.384, 17.581], [0.615, 6.148, 17.704], [-2.201, 5.586, 17.855], [-1.69, 8.454, 17.95], [-4.56, 7.943, 17.855], [-3.998, 10.76, 17.704], [-1.128, 4.512, 20.127], [-0.565, 7.328, 20.127], [-3.382, 6.765, 20.127], [-2.818, 9.581, 20.127], [-5.635, 9.018, 20.127], [1.688, 5.075, 20.127], [-0.002, 3.385, 22.458], [0.561, 6.201, 22.458], [-2.255, 5.638, 22.458], [-1.692, 8.455, 22.458], [-4.508, 7.891, 22.458], [-3.945, 10.708, 22.458]]}, "notes_on_the_results": {"warnings": ["The ceramic's top, from which the height is taken, is at its highest O, and 0.22 Å above the bare face's. Of the atoms in its outer 1 Å, 3 of 4 O have risen by 0.20 to 0.24 Å, 1 of 4 Ca has risen by 0.18 Å and 1 of 4 O has sunk by 0.17 Å. The rest have kept their heights within 0.1 Å."]}, "run_times": ["search of a film's placings with PET-MAD (56 atoms): 64 s on 16 vCPUs (AMD EPYC).", "r²SCAN+rVV10 relaxation of a slab, 5 runs (24 to 56 atoms): 39 to 160 s each on 16 vCPUs (AMD EPYC, Intel Xeon).", "r²SCAN+rVV10 levels of a slab (56 atoms): 54 s on 16 vCPUs (Intel Xeon)."]}